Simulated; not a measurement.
{"formula": "MgPd7As2", "space_group": "I4/mmm", "property": "electric field gradients and quadrupole couplings", "method": {"name": "r²SCAN", "program": "dft", "known_error": "In our tests on 74 crystals, 83 quadrupole couplings of various elements lay typically 10% from the measured ones, and within 25% four times in five, though small ones can be far off."}, "notes": ["The gradients are for atoms at rest. Vzz is the tensor's principal value of largest size. A coupling is the size of eQVzz/h, for the isotope's tabulated quadrupole moment Q (Stone, IAEA, INDC(NDS)-0833, 2021). A site's number counts its element's sites in the structure's order."], "caution": "Some of these results are doubtful; see the notes after them.", "values": {"sites": {"Mg": {"Vzz_1e21_V_per_m2": -0.09, "asymmetry": 0.0, "isotope": "25Mg", "quadrupole_coupling_size_MHz": 0.428, "highest_NQR_line_MHz": 0.128}, "Pd1": {"Vzz_1e21_V_per_m2": null}, "Pd2": {"Vzz_1e21_V_per_m2": null}, "Pd3": {"Vzz_1e21_V_per_m2": null}, "As": {"Vzz_1e21_V_per_m2": -1.81, "asymmetry": 0.0, "Vzz_axis": "along c", "isotope": "75As", "quadrupole_coupling_size_MHz": 13.6, "highest_NQR_line_MHz": 6.81}}}, "structure": {"cell": {"a": 4.004, "c": 20.066}, "sites": [["Mg", "2a", 0, 0, 0], ["Pd", "2b", 0, 0, 0.5], ["Pd", "4d", 0, 0.5, 0.25], ["Pd", "8g", 0, 0.5, 0.0986], ["As", "4e", 0, 0, 0.3302]], "relaxed_in": "r²SCAN", "starting_structure": "a calculated one from the Alexandria database"}, "ground_state": {"method": "r²SCAN", "program": "dft", "energy_above_hull_meV_per_atom": 13, "magnetic_order": "none"}, "notes_on_the_results": {"notes": ["In 10²¹ V/m², Vzz comes out as −4.68 (asymmetry 0.00) at Pd1, +0.5 (asymmetry 0.00) at Pd2 and +2.29 (asymmetry 0.59) at Pd3. That isn't given as a value, since it's what is left of large parts that cancel, on which our codes have disagreed.", "At As, a coarser mesh of k-points changes the gradient by 8%.", "By Löwdin's projections, As's p orbital along the axis of Vzz holds 1.22 electrons, and the two across it 1.17 each on average. These counts move charge from anions to cations, so they compare only between sites with like neighbours, and to about 0.03 electron. In our tests an imbalance of under 0.2 electron followed the gradient poorly.", "At Mg, a coarser mesh of k-points may change the gradient by up to a quarter, or by 0.04 × 10²¹ V/m² where it is small."]}, "run_times": {"this_property": ["r²SCAN single point with electric field gradients (10 atoms, 2,700 k-points): 16 s on 16 vCPUs (AMD EPYC).", "r²SCAN single point with electric field gradients (10 atoms, 1,152 k-points): 35 s on 4 vCPUs (AMD EPYC).", "r²SCAN single point (10 atoms, 576 k-points): 26 s on 4 vCPUs (AMD EPYC).", "Together these used 8.3 vCPU-minutes."]}}